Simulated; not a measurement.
{"formula": "C10H10N4PtS4", "space_group": "P-1", "property": "orbital make-up of the electronic states", "method": {"name": "r²SCAN+rVV10, with Löwdin's projections of the states", "program": "our DFT code", "known_error": "In our tests on 61 crystals, our DFT code and VASP agreed within 0.05 eV on a centre and 1 point on a share nine times in ten, but another choice of orbitals often changes a share by 10 to 60% of itself, and typically moves a centre by 0.1 eV, or by 0.3 for an early metal's d and 0.7 for a metal's p."}, "notes": ["Our DFT code projects the states on free atoms' orbitals, made orthogonal by Löwdin's method, and our own script averages over energy, so counts and shares are approximate.", "A shell's centre is the mean energy of the middle 80% of its filled states, over all its element's atoms, and its marks are the means around their 10% and 90% points. Its count includes its share of the bonds, so a formally empty shell has one too.", "Energies are from the valence-band top, and states are counted down to −12 eV. A shell may have gaps between its marks, so its centre is a mean and needn't be a level. Weight in a distant band can pull a mark far out, and the centre too.", "The shares of the highest filled and the lowest empty state are means over any states that are degenerate with them. Those within 0.3 eV can differ, since a flatter band nearby can outweigh that state.", "The rest of the states lies in shells that aren't named, such as most elements' outer s, or in no orbital, as between the atoms. Most metals' empty p shells aren't projected on, so their neighbours' counts and shares take in part of that weight.", "These states are calculated without spin–orbit coupling, which would split Pt 5d."], "caution": "Some of these results are doubtful; see the notes after them.", "values": {"filled_shells": {"Pt 5d": {"electrons_per_atom": 8.6, "centre_eV": -3.22, "lower_mark_eV": -6.1, "upper_mark_eV": -0.9}, "C 2p": {"electrons_per_atom": 2.5, "centre_eV": -6.7, "lower_mark_eV": -10.1, "upper_mark_eV": -3.8}, "N 2p": {"electrons_per_atom": 3.2, "centre_eV": -5.49, "lower_mark_eV": -9.1, "upper_mark_eV": -2.5}, "H 1s": {"electrons_per_atom": 0.6, "centre_eV": -6.82, "lower_mark_eV": -9.9, "upper_mark_eV": -4.2}, "S 3p": {"electrons_per_atom": 4.1, "centre_eV": -3.83, "lower_mark_eV": -7.3, "upper_mark_eV": -1.2}}, "shares_within_0.3_eV_of_the_valence_band_top_percent": {"S 3p": 50, "Pt 5d": 31, "C 2p": 9, "N 2p": 5, "H 1s": 1, "the rest": 4}, "shares_within_0.3_eV_of_the_conduction_band_bottom_percent": {"C 2p": 35, "N 2p": 29, "S 3p": 24, "H 1s": 5, "Pt 5d": 3, "the rest": 4}, "shares_of_the_highest_filled_state_percent": {"S 3p": 59, "Pt 5d": 20, "C 2p": 12, "N 2p": 7, "H 1s": 1, "the rest": 2}, "shares_of_the_lowest_empty_state_percent": {"C 2p": 32, "S 3p": 28, "N 2p": 26, "H 1s": 5, "Pt 5d": 4, "the rest": 4}}, "structure": {"cell": {"a": 6.627, "b": 8.351, "c": 13.46, "alpha": 100.99, "beta": 104.11, "gamma": 96.26}, "sites": [["Pt", "1a", 0, 0, 0], ["Pt", "1d", 0.5, 0, 0], ["C", "2i", 0.0454, 0.5931, 0.2006], ["C", "2i", 0.0887, 0.3086, 0.1916], ["C", "2i", 0.094, 0.4753, 0.3601], ["C", "2i", 0.1128, 0.1686, 0.2427], ["C", "2i", 0.2033, 0.061, 0.4002], ["C", "2i", 0.2344, 0.3662, 0.4098], ["C", "2i", 0.3211, 0.8819, 0.6456], ["C", "2i", 0.3832, 0.9565, 0.7536], ["C", "2i", 0.4082, 0.2318, 0.7186], ["C", "2i", 0.4244, 0.1265, 0.7896], ["N", "2i", 0.0933, 0.4571, 0.25], ["N", "2i", 0.1735, 0.1963, 0.347], ["N", "2i", 0.2686, 0.8152, 0.5571], ["N", "2i", 0.3967, 0.3216, 0.6619], ["H", "2i", 0.0687, 0.5559, 0.6358], ["H", "2i", 0.0542, 0.7012, 0.2617], ["H", "2i", 0.0511, 0.9876, 0.3927], ["H", "2i", 0.1133, 0.4374, 0.854], ["H", "2i", 0.1584, 0.6192, 0.1563], ["H", "2i", 0.1541, 0.6037, 0.4008], ["H", "2i", 0.2205, 0.3659, 0.4887], ["H", "2i", 0.282, 0.1126, 0.4828], ["H", "2i", 0.2994, -0.02, 0.366], ["H", "2i", 0.3997, 0.4092, 0.4148], ["S", "2i", 0.0574, 0.2819, 0.0606], ["S", "2i", 0.0681, 0.974, 0.1695], ["S", "2i", 0.404, 0.822, 0.8375], ["S", "2i", 0.5025, 0.2221, 0.9217]], "relaxed_in": "r²SCAN+rVV10", "starting_structure": "a measured one from the Crystallography Open Database"}, "ground_state": {"method": "r²SCAN+rVV10", "program": "our DFT code", "energy_above_hull_meV_per_atom": 247, "magnetic_order": "none"}, "notes_on_the_results": {"notes": ["What a shell has below the lowest energy that is counted, as in the 2s bands of N, O and F, is left out, so its count can be short. That limit may run through a band here, so the marks and centres of C 2p may depend on it.", "The remaining notes are on the crystal's structure and ground state.", "In r²SCAN+rVV10, a gap as narrow as this crystal's is often half the real one, or less."]}, "run_times": {"this_property": ["Our DFT code, r²SCAN+rVV10 single point with density of states (58 atoms, 60 k-points, 315-point k-mesh for the density of states): 4.8 min on 16 vCPUs (Intel Xeon)."]}}